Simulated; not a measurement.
{"formula": "PdGe", "space_group": "Pnma", "property": "barrier to an atom's migration", "of": {"atom": "Ge", "mechanism": "interstitial", "path": "the easiest"}, "method": {"name": "a search for hops in the learned potential PET-MAD, which gave no path to be calculated in r²SCAN", "program": "UPET 0.3.1 and ASE 3.30", "known_error": "For self-interstitials in our tests, plain r²SCAN was within 0.06 eV of the measured barrier in four pure metals, and 0.8 eV above it in platinum."}, "notes": ["The search ran in the learned potential PET-MAD, in a supercell of 48 atoms that repeats every 8.5 Å, with the crystal's lattice held. The interstitial and its saddles were then relaxed again in a cell of 288 atoms (16.5 Å), whose energies are given.", "Within one search, any second potential only recalculates the energies, with no atom moved, and its figures aren't given here."], "structure": {"cell": {"a": 5.764, "b": 3.572, "c": 6.27}, "sites": [["Pd", "4c", 0.0032, 0.25, 0.191], ["Ge", "4c", 0.1853, 0.25, 0.5786]], "relaxed_in": "r²SCAN", "starting_structure": "a measured one from the Crystallography Open Database"}, "values": {"barrier_eV": null}, "ground_state": {"method": "r²SCAN", "program": "dft", "energy_above_hull_meV_per_atom": 0, "magnetic_order": "none"}, "notes_on_the_results": {"notes": ["No barrier is given, since in the learned potential PET-MAD the extra Ge takes a site of Pd and pushes that atom out, which would then move on in its place.", "The interstitial can rest in several forms. The lowest turned up only along one of the paths, and is at (0.47, 0.15, 0.31), with 3 Ge at 2.42 to 2.66 Å and 3 Pd at 2.48 to 2.86 Å (1 atom of Pd has moved 2.1 Å). Form A, which is 0.74 eV higher, is at (0.20, 0.75, 0.41), with 4 Ge at 2.47 Å and 6 Pd at 2.54 to 2.74 Å. Form B, which is 0.94 eV higher, is at (0.03, 0.75, 0.11), with 2 Ge at 2.31 to 2.45 Å and 3 Pd at 2.38 Å.", "Energies are counted from the interstitial's lowest form. The interstitial's lowest hops are one from form A to form B, of 1.91 Å in the ac plane, with its saddle at 0.94 eV; one from form A to form B, in which 2 atoms move together, by 2.31 and 2.07 Å, at 0.94 eV; one from form A to form A, in which 2 atoms move together, by 2.19 and 2.07 Å, at 0.95 eV; one from form A to form B, in which 2 atoms move together, by 2.21 and 1.66 Å, at 1.07 eV; one from form A to form B, of 2.69 Å, at 1.12 eV. Of 13 candidate hops, 9 were followed to a saddle, and 1 of those proved to be several hops in a row.", "As the potential relaxes them, without DFT, the hops that it followed to a saddle cross the crystal in the bc plane at 0.94 eV, which fails a check and may be far off. That figure doesn't count as a value. Every barrier, place, length and energy here, but the perfect crystal's, comes from structures that the learned potential relaxed and DFT didn't."]}, "run_times": {"this_property": ["The learned potential PET-MAD, relaxations and nudged elastic bands for an interstitial's hops, then single points of the smaller cell in PET-OMat (49 atoms, at least 9 paths, minima and saddles relaxed again with 289 atoms): 24 min on 16 vCPUs (Intel Xeon)."]}}